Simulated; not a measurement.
{"formula": "Hf3Co8Ni", "space_group": "R3m", "property": "relaxed structure and formation energy", "method": {"name": "r²SCAN", "program": "dft", "known_error": "On magnetic metals in our tests, it missed measured formation enthalpies by 0.08 eV per atom and volumes by 2% on average. Its competing phases and elements may have used any of our builds. Put on one zero, their energies agreed within 0.13 meV per atom in nine of ten, but about one magnetic run in fifty ended in another state."}, "notes": ["A learned potential took the relaxation's first steps, and DFT finished it. No distortion of lower symmetry was looked for, except any that an order of spins or orbitals brings, so the crystal may be unstable against one.", "The values with spin–orbit coupling rest on a further run, with no atom moved and the spins started along c. All the others leave it out.", "The hull is built from a list of measured and predicted phases of these elements, in the same method. Most of those were relaxed by a learned potential and then loosely by DFT, which in a few left the potential's cell as it was.", "In our tests the cohesive energies of 22 transition metals missed by 0.4 eV per atom on average, and a compound carries its elements' errors in proportion.", "The states at the Fermi level are averaged over about 0.1 eV.", "A label such as Hf1 counts that element's sites, in the structure's order.", "The formation energy is relative to hcp Hf, ferromagnetic fcc Co (lower in r²SCAN than its usual form) and ferromagnetic fcc Ni.", "Our list of phases has no other structure of this formula, so none was compared.", "r²SCAN puts the magnetic metals Cr, Fe and Co too low in energy beside many of their compounds, so one that has been made can seem unstable, most of all where that element is among its competing phases. In our tests, the formation energies of CoSb, Co₂P, Zr₂Co, HfCo₂, FeGe, FeSi and Cr₃Si lay about 0.1 to 0.2 eV per atom above measured ones, but those of Pt's alloys with Cr or Fe (CrPt₃, FePt, FePt₃ and Fe₃Pt) lay about as far below.", "r²SCAN can give a metal moments that are too large, or that the real one lacks, and can choose the wrong order."], "structure": {"cell": {"a": 4.813, "c": 23.417}, "sites": [["Hf", "3a", 0, 0, 0], ["Hf", "3a", 0, 0, 0.1301], ["Hf", "3a", 0, 0, 0.5165], ["Co", "3a", 0, 0, 0.3196], ["Co", "3a", 0, 0, 0.8185], ["Co", "9b", 0.1672, 0.8328, 0.4012], ["Co", "9b", 0.1694, 0.8306, 0.903], ["Ni", "3a", 0, 0, 0.6352]], "relaxed_in": "r²SCAN", "before_relaxation": {"source": "a calculated one from the Alexandria database", "space_group": "R3m", "cell": {"a": 4.808, "c": 23.513}, "sites": [["Hf", "3a", 0, 0, 0], ["Hf", "3a", 0, 0, 0.1306], ["Hf", "3a", 0, 0, 0.5175], ["Co", "3a", 0, 0, 0.3185], ["Co", "3a", 0, 0, 0.8189], ["Co", "9b", 0.1672, 0.8328, 0.4013], ["Co", "9b", 0.1678, 0.8322, 0.9029], ["Ni", "3a", 0, 0, 0.6374]]}}, "values": {"formation_energy_eV_per_atom": -0.212, "energy_above_hull_meV_per_atom": 57, "cohesive_energy_eV_per_atom": 5.34, "band_gap_eV": 0.0, "states_at_fermi_level_per_eV_per_atom": 0.8, "unenhanced_sommerfeld_coefficient_mJ_per_K2_per_mol_of_atoms": 1.89, "density_g_per_cm3": 11.3, "volume_Å3_per_atom": 13.05, "magnetic_order": "ferromagnetic", "kind_of_order_is_decided_in_this_method": true, "net_moment_μB_per_formula_unit": 10.51, "formation_energy_with_spin_orbit_eV_per_atom": -0.216, "band_gap_with_spin_orbit_eV": 0.0, "states_at_fermi_level_with_spin_orbit_per_eV_per_atom": 0.82, "dimensions_of_bonding": 3, "is_polar": true, "nearest_neighbours_Å": {"Co–Co": 2.37, "Hf–Co": 2.68, "Co–Ni": 2.71}, "neighbours": {"Hf1": "12 Co (3 at 2.68, 3 at 2.80 and 6 at 2.88 Å), 3 Ni at 2.87 Å and 1 Hf at 3.05 Å", "Hf2": "12 Co (6 at 2.81, 3 at 2.83 and 3 at 2.84 Å) and 4 Hf (3 at 3.04 and 1 at 3.05 Å)", "Hf3": "12 Co (6 at 2.71, 3 at 2.87 and 3 at 3.04 Å), 1 Ni at 2.78 Å and 3 Hf at 3.04 Å", "Co1": "6 Co (3 at 2.37 and 3 at 2.38 Å), 3 Hf at 2.80 Å and 3 Ni at 2.81 Å [icosahedron]", "Co2": "6 Co (3 at 2.40 and 3 at 2.43 Å) and 6 Hf (3 at 2.83 and 3 at 2.87 Å) [icosahedron]", "Co3": "6 Co (1 at 2.37, 3 at 2.40 and 2 at 2.41 Å), 1 Ni at 2.71 Å and 5 Hf (2 at 2.81, 2 at 2.88 and 1 at 3.04 Å) [icosahedron]", "Co4": "6 Co at 2.37 to 2.45 Å, 4 Hf (1 at 2.68, 2 at 2.71 and 1 at 2.84 Å) and 2 Ni at 2.86 Å [icosahedron]", "Ni": "12 Co (3 at 2.71, 3 at 2.81 and 6 at 2.86 Å) and 4 Hf (1 at 2.78 and 3 at 2.87 Å)"}, "lowest_mixture_of_other_formulas": [{"formula": "Hf6Co23", "space_group": "Fm-3m", "share_of_atoms": 0.758, "formation_energy_eV_per_atom": -0.211, "structure_is_from": "the Materials Project"}, {"formula": "HfCo", "space_group": "Pm-3m", "share_of_atoms": 0.131, "formation_energy_eV_per_atom": -0.412, "structure_is_from": "the Materials Project"}, {"formula": "HfNi3", "space_group": "R-3m", "share_of_atoms": 0.111, "formation_energy_eV_per_atom": -0.498, "structure_is_from": "the Materials Project"}], "energy_above_that_mixture_meV_per_atom": 57}, "run_times": {"relaxation_and_ground_state": ["The learned potential PET-OMat, first guess at the structure, which DFT may not use (12 atoms): 9 s on 4 vCPUs (AMD EPYC).", "r²SCAN single point, 11 runs (12 atoms): from 24 s (256 k-points, light settings) to 3.8 min (256 k-points, spin-polarised, light settings) on 4 vCPUs (AMD EPYC), summing to 11 min.", "r²SCAN single point, 18 runs (spin-polarised): from 24 s to 1.8 min (both of those: 24 atoms, 128 k-points, light settings) on 16 vCPUs, summing to 14 min.", "r²SCAN relaxation, 6 runs (spin-polarised): from 31 s (12 atoms, 256 k-points, 6 steps) to 1.7 min (12 atoms, 256 k-points, 8 steps) on 16 vCPUs, summing to 6.8 min.", "r²SCAN single point with band energies (12 atoms, 784 k-points, bands at 154 k-points, spin-polarised): 58 s on 16 vCPUs (AMD EPYC).", "r²SCAN single point with density of states (12 atoms, 108 k-points, 864-point k-mesh for the density of states, spin-polarised): 19 s on 16 vCPUs (AMD EPYC).", "r²SCAN+SOC single point with density of states (12 atoms, 108 k-points, 864-point k-mesh for the density of states): 72 s on 16 vCPUs (AMD EPYC).", "Together these used 6.8 vCPU-hours."]}}